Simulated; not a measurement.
{"formula": "C18H16CoN14O2", "space_group": "P-1", "property": "orbital make-up of the electronic states", "method": {"name": "r²SCAN+rVV10, with Löwdin's projections of the states", "program": "our DFT code", "known_error": "In our tests on 61 crystals, our DFT code and VASP agreed within 0.05 eV on a centre and 1 point on a share nine times in ten, but another choice of orbitals often changes a share by 10 to 60% of itself, and typically moves a centre by 0.1 eV, or by 0.3 for an early metal's d and 0.7 for a metal's p."}, "notes": ["Our DFT code projects the states on free atoms' orbitals, made orthogonal by Löwdin's method, and our own script averages over energy, so counts and shares are approximate.", "A shell's centre is the mean energy of the middle 80% of its filled states, over all its element's atoms, and its marks are the means around their 10% and 90% points. Its count includes its share of the bonds, so a formally empty shell has one too.", "Energies are from the valence-band top, and states are counted down to −12 eV. A shell may have gaps between its marks, so its centre is a mean and needn't be a level. Weight in a distant band can pull a mark far out, and the centre too.", "The shares of the highest filled and the lowest empty state are means over any states that are degenerate with them. Those within 0.3 eV can differ, since a flatter band nearby can outweigh that state.", "The rest of the states lies in shells that aren't named, such as most elements' outer s, or in no orbital, as between the atoms. Most metals' empty p shells aren't projected on, so their neighbours' counts and shares take in part of that weight.", "The remaining notes are on the crystal's structure and ground state.", "Without a U, the gap in r²SCAN+rVV10 of a compound with moments on an open d shell can be several times too narrow.", "r²SCAN+rVV10 can choose the wrong magnetic order, or give one to a crystal that really has none."], "caution": "Some of these results are doubtful; see the notes after them.", "values": {"filled_shells": {"Co 3d": {"electrons_per_atom": 7.2, "centre_eV": -1.83, "lower_mark_eV": -5.4, "upper_mark_eV": 0.0}, "C 2p": {"electrons_per_atom": 2.4, "centre_eV": -5.78, "lower_mark_eV": -9.9, "upper_mark_eV": -2.2}, "O 2p": {"electrons_per_atom": 5.0, "centre_eV": -5.49, "lower_mark_eV": -9.0, "upper_mark_eV": -2.8}, "N 2p": {"electrons_per_atom": 3.4, "centre_eV": -4.72, "lower_mark_eV": -9.4, "upper_mark_eV": -1.8}, "H 1s": {"electrons_per_atom": 0.6, "centre_eV": -7.36, "lower_mark_eV": -10.5, "upper_mark_eV": -4.6}}, "shares_within_0.3_eV_of_the_valence_band_top_percent": {"Co 3d": 87, "N 2p": 6, "C 2p": 5, "O 2p": 1, "the rest": 1}, "shares_within_0.3_eV_of_the_conduction_band_bottom_percent": {"Co 3d": 86, "C 2p": 7, "N 2p": 4, "O 2p": 2, "the rest": 1}, "shares_of_the_highest_filled_state_percent": {"Co 3d": 84, "N 2p": 9, "C 2p": 5, "O 2p": 1, "the rest": 1}, "shares_of_the_lowest_empty_state_percent": {"Co 3d": 85, "C 2p": 8, "N 2p": 4, "O 2p": 2, "the rest": 1}, "other_spins_edge_below_the_valence_band_top_eV": 0.34, "other_spins_edge_above_the_conduction_band_bottom_eV": 0.44, "top_and_bottom_have_opposite_spins": false}, "structure": {"cell": {"a": 5.679, "b": 7.476, "c": 11.624, "alpha": 90.5, "beta": 90.03, "gamma": 87.96}, "sites": [["Co", "1a", 0, 0, 0], ["C", "2i", 0.0116, 0.141, 0.7539], ["C", "2i", 0.0162, 0.6575, 0.664], ["C", "2i", 0.076, 0.2022, 0.5452], ["C", "2i", 0.1447, 0.7163, 0.4721], ["C", "2i", 0.1895, 0.6442, 0.5797], ["C", "2i", 0.1962, 0.2558, 0.3628], ["C", "2i", 0.2405, 0.6257, 0.9643], ["C", "2i", 0.339, 0.0343, 0.681], ["C", "2i", 0.4108, 0.4359, 0.8342], ["O", "2i", 0.2698, 0.1475, 0.0768], ["N", "2i", 0.1301, 0.058, 0.8353], ["N", "2i", 0.1366, 0.1286, 0.6541], ["N", "2i", 0.1975, 0.766, 1.0059], ["N", "2i", 0.2437, 0.1859, 0.4661], ["N", "2i", 0.2822, 0.4646, 0.9262], ["N", "2i", 0.3379, 0.9898, 0.7895], ["N", "2i", 0.4777, 0.6037, 0.247], ["H", "2i", 0.042, 0.6024, 0.749], ["H", "2i", 0.157, 0.7884, 0.2355], ["H", "2i", 0.2752, 0.7051, 0.4043], ["H", "2i", 0.3073, 0.2496, 0.0297], ["H", "2i", 0.3348, 0.2429, 0.2988], ["H", "2i", 0.3575, 0.577, 0.5979], ["H", "2i", 0.4161, 0.0981, 0.1111], ["H", "2i", 0.4744, 0.0016, 0.6182]], "relaxed_in": "r²SCAN+rVV10", "starting_structure": "a measured one from the Crystallography Open Database"}, "ground_state": {"method": "r²SCAN+rVV10", "program": "our DFT code", "energy_above_hull_meV_per_atom": 248, "magnetic_order": "ferromagnetic", "kind_of_order_is_decided_in_this_method": false}, "notes_on_the_results": {"notes": ["What a shell has below the lowest energy that is counted, as in the 2s bands of N, O and F, is left out, so its count can be short. That limit may run through a band here, so the marks and centres of H 1s may depend on it.", "The remaining notes are on the crystal's structure and ground state.", "Its volume ends 6% smaller than in the measured structure from which it began. The calculation leaves out thermal and zero-point expansion.", "The magnetic order is undecided, since the lowest states are too close to rank with confidence."]}, "run_times": {"this_property": ["Our DFT code, r²SCAN+rVV10 single point with density of states (51 atoms, 60 k-points, 400-point k-mesh for the density of states, spin-polarised): 4.8 min on 16 vCPUs (Intel Xeon)."]}}